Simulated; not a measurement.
{"formula": "KCoF3", "space_group": "Pm-3m", "property": "the electronic and static permittivities, Born charges and optical vibrations at Γ", "method": {"name": "the dielectric response, starting from the crystal as relaxed in r²SCAN+D4", "program": "our DFT code", "run_in": "PBEsol+U", "as_run": ["Perturbation theory here doesn't take r²SCAN+D4 with spin, so the crystal was relaxed again in PBEsol+U, with a U of 3.32 eV on Co. Its cell is then 1.0% larger, and its gap on the k-mesh is 3.26 eV."], "in_general": "Perturbation theory gives the electronic permittivity and Born charges, without dispersion corrections. Where it can't take the ground state's functional, the crystal is relaxed in another. Harmonic vibrations give the ions' part. Against measurements, r²SCAN's electronic permittivity was typically 5% off (HSE06's 2%), at worst 31% high or 66% low, and the top frequency 3%. Across 120 crystals, r²SCAN's static permittivity was typically 4% off below 20, and 21% above. Our DFT code gives the electrons' response and force constants. A repeat uses VASP. Our own scripts take slopes where VASP gives only forces or Berry phases, impose symmetry and sum rules, find the modes, and apply Gonze and Lee's formulas.", "caveats": ["In our tests on other crystals, without a U, PBEsol's electronic permittivity was typically 10% above measurement, and more at narrow gaps."]}, "notes": ["Our DFT code calculated the response to a field and the vibrations at Γ by perturbation theory in PBEsol+U, for the relaxed crystal, in its magnetic order and averaged over that order's domains."], "values": {"electronic_permittivity": 2.56, "static_permittivity": 8.3, "refractive_index": 1.598, "birefringence": 0, "lowest_optical_vibration_at_Γ_in_cm⁻¹": 117, "highest_vibration_at_Γ_without_the_longitudinal_shift_in_cm⁻¹": 427, "highest_vibration_at_Γ_with_the_longitudinal_shift_in_cm⁻¹": 510}, "structure": {"cell": {"a": 4.044}, "sites": [["K", "1a", 0, 0, 0], ["Co", "1b", 0.5, 0.5, 0.5], ["F", "3c", 0, 0.5, 0.5]], "relaxed_in": "r²SCAN+D4", "starting_structure": "a measured one from the Crystallography Open Database"}, "notes_on_the_results": {"notes": ["Perturbation theory here doesn't take r²SCAN+D4 with spin, so the crystal was relaxed again in PBEsol+U, with a U of 3.32 eV on Co. Its cell is then 1.0% larger, and its gap on the k-mesh is 3.26 eV. In our tests on other crystals, without a U, PBEsol's electronic permittivity was typically 10% above measurement, and more at narrow gaps.", "Electronic permittivity ε∞, with the ions held: 2.56. Well below the gap and above the vibrations, the mean gives a refractive index of 1.598.", "Born charges in e, as means over directions: K +1.21, Co +2.27, F −1.16 (principal values −1.85, −0.81 and −0.81).", "Static permittivity, with the ions free and the cell held: 8.32. Of the 5.76 that the ions add to the mean, 3.15 comes from the vibration at 117 cm⁻¹ (kinetic energy 75% K, 15% F and 11% Co), 1.75 from that at 209 cm⁻¹ (64% F and 36% Co) and 0.86 from that at 427 cm⁻¹ (85% F and 15% Co). The polar vibrations' mean frequency, weighted by what each adds and taken over inverse squares, is 145 cm⁻¹.", "Optical vibrations at Γ, without the longitudinal shift, in cm⁻¹: 117* (×3), 158 (×3), 209* (×3), 427* (×3). Those marked * are infrared-active. The lowest one's kinetic energy is 75% K, 15% F and 11% Co, and the highest one's 85% F and 15% Co. With the field that a long polar wave brings, the highest frequency in any direction is 510 cm⁻¹, and that vibration's kinetic energy is 76% F and 22% Co."]}, "run_times": {"this_calculation": ["Our DFT code, PBEsol+U single point, 4 runs (10 atoms, spin-polarised): from 2 s (50 k-points, light settings) to 4 s (4×4×4 k-mesh) on 4 vCPUs (AMD EPYC), summing to 12 s.", "Our DFT code, PBEsol+U search for the lowest filling of the orbitals, 2 runs (10 atoms, spin-polarised, light settings): 1 s (16 k-points) and 7 s (25 k-points) on 4 vCPUs (AMD EPYC).", "Our DFT code, PBEsol+U relaxation (10 atoms, 4×4×4 k-mesh, spin-polarised, 5 steps): 14 s on 4 vCPUs (AMD EPYC).", "Our DFT code, PBEsol+U relaxation (10 atoms, 7×7×7 k-mesh, spin-polarised, 2 steps): 9 s on 16 vCPUs (AMD EPYC).", "Our DFT code, PBEsol+U single point with band energies, 2 runs (10 atoms, 7×7×7 k-mesh, spin-polarised): 13 s (bands at 19 k-points) and 16 s (bands at 61 k-points) on 4 vCPUs (AMD EPYC).", "Our DFT code, PBEsol+U DFPT Γ-point phonons, permittivity and Born charges with their ground state (10 atoms, 4×4×4 k-mesh, spin-polarised): 42 s on 16 vCPUs (AMD EPYC).", "Together these used 18 vCPU-minutes."]}}